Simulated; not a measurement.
{"material": "amorphous Si₈₈B₆Ca₆ oxynitride with 68% N", "nominal_atomic_percent": {"B": 2.47, "Ca": 2.47, "N": 39.96, "O": 18.81, "Si": 36.28}, "how_its_cells_were_made": "The learned potential PET-MAD-S 1.6 cooled 6 melts of about 102 atoms (starting temperature 4000 to 4300 K) at 110 to 120 K/ps, with its pressure corrected to DFT's, to 45% of their starting temperature, and then to 300 K in a few ps. VASP, in r²SCAN+rVV10 without spin, then relaxed each glass's atoms and volume at 0 K. Springs kept the hot anions from pairing. So fast a quench leaves more disorder than a real glass has, and the composition may really crystallise or unmix.", "caution": "Some of these results are doubtful; see the notes after them.", "cell": "Number 4 of 6. One cell's values scatter about the glass's.", "atoms_in_the_cell": {"B": 3, "Ca": 2, "N": 41, "O": 19, "Si": 37}, "structure": {"method": "A learned potential's quench, last relaxed in r²SCAN+rVV10 by our DFT code.", "cubic_cell_side_angstrom": 10.597, "positions_angstrom": {"B": [[1.03, 7.44, 3.23], [1.07, 6.77, 1.1], [4.65, 7.49, 10.2]], "Ca": [[0.14, 2.24, 3.55], [8.54, 10.0, 0.29]], "N": [[10.34, 8.18, 3.5], [9.71, 6.07, 8.63], [7.92, 2.49, 8.72], [9.98, 3.98, 0.08], [9.5, 8.83, 8.92], [6.9, 5.21, 8.54], [8.78, 4.62, 6.89], [5.51, 1.42, 7.7], [2.66, 3.65, 3.19], [9.93, 1.19, 10.33], [3.04, 5.04, 5.47], [8.94, 0.28, 3.58], [3.96, 1.03, 9.89], [10.57, 4.31, 4.7], [3.71, 10.4, 5.28], [9.01, 10.3, 6.35], [2.85, 2.7, 7.82], [1.05, 5.25, 1.42], [7.46, 7.74, 4.2], [6.55, 0.9, 5.16], [3.23, 7.68, 6.5], [1.19, 4.34, 7.01], [0.25, 10.21, 1.72], [1.63, 2.4, 0.89], [4.94, 3.36, 9.61], [4.24, 8.69, 10.13], [6.38, 3.54, 6.41], [2.58, 0.92, 2.93], [0.78, 10.55, 4.65], [5.64, 9.82, 3.1], [7.7, 4.71, 4.41], [5.62, 9.01, 5.97], [1.55, 6.25, 3.8], [5.14, 6.2, 10.41], [0.3, 7.55, 0.22], [7.78, 7.7, 7.1], [1.83, 10.1, 10.41], [1.77, 7.74, 1.98], [5.67, 6.25, 5.85], [8.89, 6.03, 2.26], [4.01, 5.35, 7.96]], "O": [[3.74, 5.6, 1.9], [5.15, 4.33, 4.07], [2.01, 4.57, 9.64], [6.43, 4.79, 1.82], [4.31, 2.42, 5.33], [3.46, 9.93, 7.95], [7.96, 8.51, 1.96], [8.9, 3.61, 2.33], [0.69, 6.67, 6.14], [1.93, 2.15, 5.27], [8.88, 2.32, 5.3], [5.67, 7.27, 2.22], [7.41, 10.25, 8.58], [1.4, 7.37, 8.53], [6.48, 1.21, 10.46], [0.61, 1.16, 7.14], [4.5, 2.41, 1.62], [10.37, 3.17, 8.47], [0.96, 9.2, 6.85]], "Si": [[1.51, 2.46, 6.81], [2.61, 4.37, 8.13], [7.42, 3.79, 7.72], [2.37, 5.26, 2.68], [0.14, 10.44, 6.26], [1.21, 5.34, 5.29], [1.11, 3.9, 0.19], [3.99, 9.25, 6.54], [4.2, 2.08, 8.58], [5.4, 10.21, 4.67], [9.42, 2.59, 9.67], [6.52, 8.49, 2.88], [8.47, 9.27, 7.69], [2.4, 0.6, 4.52], [8.8, 7.56, 3.09], [6.66, 7.69, 5.75], [2.92, 2.27, 2.13], [5.05, 2.01, 0.18], [3.37, 10.03, 9.61], [7.78, 4.78, 2.74], [3.7, 3.74, 4.58], [9.83, 4.8, 1.55], [1.14, 8.97, 0.92], [8.27, 0.74, 5.03], [10.32, 9.95, 3.38], [4.02, 6.15, 6.39], [0.79, 0.82, 0.49], [1.58, 7.74, 6.97], [6.22, 4.76, 5.2], [8.16, 6.21, 7.86], [10.28, 4.66, 7.82], [5.7, 2.01, 6.09], [5.26, 5.02, 9.14], [9.04, 3.98, 5.24], [10.48, 7.52, 9.18], [6.82, 1.14, 8.8], [5.27, 5.91, 1.52]]}}, "density": {"method": "The volume that VASP's r²SCAN+rVV10 gave after the learned potential's quench.", "known_error": "It was 4% from the measured density (root mean square) in 45 oxide glasses and dense films.", "g_per_cm3": 2.83}, "thermal_conductivity": {"method": "Calculated by the harmonic theory of Allen and Feldman, in r²SCAN+rVV10 without spin, by our plane-wave PAW DFT code. That relaxed the cell's atoms again at its volume, to 0.003 eV/Å, and found its force constants by perturbation theory, at 500 eV and Γ. They were interpolated to 4×4×4 wavevectors, with the long-ranged forces of the Born charges. A mode's diffusivity sums its couplings to the others by the heat flux, and we gave that sum's delta function a Gaussian's standard deviation of 1.7 meV, which is four spacings of the lower half of the modes. The modes have Bose–Einstein statistics, and the structure is frozen at every temperature. Anharmonicity, the long free paths of sound waves, any electrons' heat and a film's interfaces are left out.", "known_error": "It usually reads low, and it failed its check on films. For about 55 bulk oxide glasses at room temperature, it gave a median 0.8 of the measured value, and 0.65 to 1.1 for eight in ten. About a quarter of those were measured as diffusivities, which we multiplied by our own heat capacities. For 19 oxide and nitride films the median was 0.8 too, but that range was 0.5 to 1.6, and it predicted the changes between one laboratory's films no better than assuming none. In–Zn and In–Ga–Zn oxides read 0.45 to 0.75, and no oxide of Hf or Zr could be checked. Other temperatures are nearly unchecked, and the cold values can be much lower still, as Si₃N₄'s was at 100 K.", "cautions": ["Some of these results are doubtful; see the notes after them."], "at_300_k_w_per_m_k": 1.22, "along_x_y_and_z_at_300_k_w_per_m_k": [1.24, 1.36, 1.05], "by_temperature_w_per_m_k": {"100 K": 0.46, "150 K": 0.734, "200 K": 0.943, "250 K": 1.1, "300 K": 1.22, "400 K": 1.38, "500 K": 1.48, "600 K": 1.54}, "notes_on_the_results": {"cautions": ["In this cell, halving or doubling the Gaussian changes the value at 100 K by 14%."]}}, "dielectric_response": {"method": "Perturbation theory in r²SCAN+rVV10 by our DFT code, on a shifted 2×2×2 mesh, with the ions' part from the harmonic modes at Γ. One soft mode can dominate that part in a cell.", "known_error": "These weren't themselves checked against measurements. In 356 oxide cells both constants were a median 2% above those of a method in VASP, whose static constant erred by about 25% against measured oxides. That one was 1.6 to 1.8 times too high for five of nine films with much La or Zr, and only 0.4 to 0.6 of the four highest measured constants, those of Nb₂O₅, SrTa₂O₆, LaLuO₃ and a bismuth borate.", "electronic_dielectric_constant": 3.48, "static_dielectric_constant": 7.17, "mean_born_charges_e": {"B": 1.71, "Ca": 2.41, "N": -2.28, "O": -1.97, "Si": 3.27}}, "notes_on_the_results": {"caution": ["In this cell, as last relaxed in r²SCAN+rVV10 by our DFT code, boron has only two neighbours within 2 Å at 1 of 3 sites. The learned potential's fast quench often leaves such atoms, which a real glass needn't have. In r²SCAN+rVV10, cells with them typically have a harmonic mode at 1,800 to 2,100 cm⁻¹, which cells without them lack."]}, "run_times": ["r²SCAN+rVV10 relaxation, perturbation theory with a field and Allen–Feldman sums in our DFT code (102 atoms): 352 s on 16 vCPUs (AMD EPYC)."]}